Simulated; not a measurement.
{"subject": "A step of wet etching: the Ge–Ge bond of Ge(OH)₃–GeH₃, attacked in water by water, helped by H₃PO₄, with 3 further water molecules", "context": "The cluster is a free molecule that stands for one site of germanium, with no lattice to hold it. The etchant is met in hot phosphoric acid. Clusters and etchants are crossed systematically, so this needn't be a workable etch, and one step's rate isn't a film's etch rate.", "cluster_smiles": "[OH][Ge:1]([OH])([OH])[GeH3:2]", "etchant_smiles": "[OH2:3].OP(O)(O)=O", "numbered_atoms": "1 is the centre, 2 leaves it, and 3 or an atom like it attacks. Protons on N, O, S and halogens are free to move, so the names are of the starting forms.", "total_charge": 0, "method": {"search": "A learned potential (OrbMol-v2), with a correction for the solvent that we fitted to DFT, searched at random for the complexes, intermediates and saddles, with protons passing directly or by way of the other molecules. It kept only paths on which the named etchant breaks the named bond, though a water may bind the centre too, and which leave the cluster's other bonds whole. So an attack by another of the molecules, on another bond or on a capping group may be faster. Most of that search ran on a quicker network that we taught to copy the potential, which then refined the lowest. All structures are closed shells, so no path by way of radicals, or of the solid's own electrons and holes, was searched.", "structures_and_vibrations": "B3LYP-D4 in PySCF, in a C-PCM continuum of water with SMD's radii (but at least 2 Å for metals), then converged the lowest candidates, followed each saddle downhill to both its ends by relaxations in short steps, and gave the vibrations, by differences of its forces. Its basis is def2-SVP on H to F, and def2-TZVP on heavier atoms without the main groups' f functions, with diffuse functions on N, chalcogens and halogens. Every structure, vibration and energy here is from DFT or beyond. ", "energies": "Final energies are single points by PySCF, in the def2-TZVPD basis with density fitting, in SMD's continuum of water at 25 °C, with SMD18's radii for Br and I and at least 2 Å for each metal. Elements past Kr have def2's scalar-relativistic core potentials, and there is no other relativity, no spin–orbit coupling and no counterpoise correction. The second continuum is C-PCM, with 1.2 times the van der Waals radii (1.32 Å for H, and at least 2.4 Å for metals) and no surface tensions. The values in a vacuum are on the same structures. There most ions with two or more negative charges don't bind their last electrons, which only the basis holds in. CCSD(T) is a composite estimate of its basis limit in a vacuum, with ωB97M-V's solvation energy added: Hartree–Fock in quadruple zeta, MP2's correlation extrapolated from triple and quadruple zeta (both by PySCF), and Psi4's DLPNO-CCSD(T) less its local MP2 in triple zeta, with its normal cut-offs, but for a tight one on pairs and looser ones on triples. The bases are jun-cc-pV(n+d)Z for H, B to F and Al to Cl, cc-pwCVnZ for the d block, and aug-cc-pwCVnZ less its highest diffuse shell for the heavier p block, with core potentials from Cu on. The d block's outer cores and the heavier p block's d shells are correlated, and other cores are frozen. On 14 small reactions of ours, the local approximation was 0.014 eV (0.6% of their mean size) from canonical CCSD(T) on average, and at most 0.04 eV (3%), and bound every complex a little too weakly.", "charges_and_bond_orders": "Charges, Wiberg's bond orders (both in intrinsic atomic orbitals) and frontier levels are ωB97M-V's in SMD. Atoms are numbered by their lines in that point's own structure, and angles are in degrees.", "free_energies": "A free energy adds to each method's energy the zero-point and thermal terms of a rigid rotor and harmonic oscillator, with Grimme's free-rotor entropy for soft modes, at 1 mol/L. Each state is the lowest arrangement that was found for it, with no symmetry number or entropy of conformers, so values are for one bond. Changes of conformer and of hydrogen bonds, the moves of protons away from an intermediate's centre or within the reactants' and products' complexes, and a metal's uptake of water are all taken to be fast.", "barriers_and_rates": "The barrier is the largest rise in free energy along the path, from the separate reactants, their complex, or any intermediate that is reached before that rise's top. B3LYP-D4, with estimated thermal terms, judges which minima off the path are so reached. But where such a minimum seemed deep enough to raise the barrier, and its way in lay within about 30 kJ/mol of that top, ωB97M-V at 25 °C settles it for all methods. Every method's barrier is along the path that is lowest by ωB97M-V, which needn't be its own lowest. Rates are Eyring's, with no tunnelling or recrossing. The continuum is that of pure water at 25 °C at every temperature, which is a rough stand-in for a hot or concentrated bath, and its own entropy is counted in the energy. Bringing molecules together costs a gas's entropy here, so a barrier from the separate reactants probably grows too fast with temperature, by roughly 15 kJ/mol in 100 K, and these rates give no reliable activation energy."}, "known_errors": "These calculations missed their check against measurements, in every method. On 31 measured rates of molecules in water, ωB97M-V's barriers are 13 kJ/mol (17%) off on average, which is over a hundredfold in rate. It orders 49 of 53 clearly different pairs of molecules' rates rightly, but its differences are about as far off as the measured ones are large. Against 19 etch rates of Si, Ge and their compounds, each taken as one site's barrier, it's 27 kJ/mol (30%) off, and orders only 16 of 21 clear pairs rightly, so it doesn't predict selectivities. Its 22 activation energies are 30 kJ/mol (51%) too low on average. No molecule tested an oxidation, fluoride's attack on Si, or any bond of Si or Ge but Si–O, and nothing tested HfO₂, ZrO₂, a low-k film or any III–V compound but AlN. For bonds of Ge, ωB97M-V rightly makes SiGe slower than Si in TMAH, but with a barrier 40 kJ/mol (46%) too high. That of Ge in H₂O₂ is 57 (83%) too high, which wrongly makes it slower than Si there, though it really etches far faster. Water's own path also runs in such a bath, so a barrier above water's doesn't mean that this etchant slows the step. In our own tests, three new searches in place of the one, with an earlier and less thorough way of following them up, moved 102 barriers by 4 kJ/mol (6%) on average, 13 of them by over 10, and by at most 26. Converging and vibrating the structures again in a triple-zeta basis on every atom moved 21 smaller cases' barriers by 1.2 kJ/mol (1.4%) on average, and by at most 4. The forces leave out the grid's response. Adding it, on a finer grid, moved 34 structures' free energies by 0.3 kJ/mol on average (0.4% of a typical barrier), and by at most 3.", "separate_reactants": {"about": "The zero of every level is the cluster alone at 1 mol/L, and the etchant together with its waters at 1 mol/L, each in the continuum.", "cluster": {"centre": "Ge2", "centre's_charge": 1.37, "centre's_neighbours": [{"atoms": "Ge2–Ge5", "group": "GeH₃, which leaves", "length_ang": 2.442, "bond_order": 0.9, "charge": 0.26}, {"atoms": "Ge2–O1", "group": "OH", "length_ang": 1.804, "bond_order": 0.75, "charge": -0.89, "hydrogen_bonds_accepted": 0, "angle_from_the_leaving_atom": 117}, {"atoms": "Ge2–O3", "group": "OH", "length_ang": 1.799, "bond_order": 0.76, "charge": -0.88, "hydrogen_bonds_accepted": 0, "angle_from_the_leaving_atom": 117}, {"atoms": "Ge2–O4", "group": "OH", "length_ang": 1.813, "bond_order": 0.73, "charge": -0.89, "hydrogen_bonds_accepted": 0, "angle_from_the_leaving_atom": 114}], "highest_filled_eV": -9.989, "lowest_empty_eV": 0.733}, "etchant_with_its_waters": {"molecules": "H₃PO₄ + 4 H₂O", "highest_filled_eV": -11.133}}, "mechanism": "associative: the centre takes a new group, and the bond breaks afterwards", "lowest_path_found": [{"point": "the reactants' complex", "molecules": "Ge₂H₆O₃ + H₃PO₄ + 4 H₂O", "free_energy_at_25_C_kJ_per_mol": {"ωB97M-V": 22.4, "PBE0-D3(BJ)": 15.2, "r²SCAN-D4": 15.5, "LC-ωPBE-D3(BJ)": 22.7, "ωB97M-V in C-PCM": 20.9}, "energy_without_thermal_terms_by_ωB97M-V_kJ_per_mol": -49.9, "centre": "Ge2", "centre's_charge": 1.34, "centre's_neighbours": [{"atoms": "Ge2–Ge5", "group": "GeH₃, which leaves", "length_ang": 2.433, "bond_order": 0.93, "charge": 0.31}, {"atoms": "Ge2–O1", "group": "OH", "length_ang": 1.794, "bond_order": 0.78, "charge": -0.85, "hydrogen_bonds_accepted": 1, "angle_from_the_leaving_atom": 112}, {"atoms": "Ge2–O3", "group": "OH", "length_ang": 1.819, "bond_order": 0.72, "charge": -0.84, "hydrogen_bonds_accepted": 1, "angle_from_the_leaving_atom": 118}, {"atoms": "Ge2–O4", "group": "OH", "length_ang": 1.814, "bond_order": 0.72, "charge": -0.84, "hydrogen_bonds_accepted": 1, "angle_from_the_leaving_atom": 111}]}, {"point": "saddle 1", "what": "Between the two ends of its descents, Ge2–O6 forms and H24 moves from O9 to O4.", "unstable_mode_per_cm": "506i", "that_mode_mostly_changes": ["O9–H24", "O4–H24"], "free_energy_at_25_C_kJ_per_mol": {"ωB97M-V": 38.8, "PBE0-D3(BJ)": 38.1, "r²SCAN-D4": 33.0, "LC-ωPBE-D3(BJ)": 42.8, "ωB97M-V in C-PCM": 39.2}, "energy_without_thermal_terms_by_ωB97M-V_kJ_per_mol": -25.1, "note": "By ωB97M-V, with the thermal terms, it lies under a neighbouring minimum, and so is no barrier from that side.", "centre": "Ge2", "centre's_charge": 1.3, "centre's_neighbours": [{"atoms": "Ge2–Ge5", "group": "GeH₃, which leaves", "length_ang": 2.435, "bond_order": 0.91, "charge": 0.33}, {"atoms": "Ge2–O1", "group": "OH", "length_ang": 1.812, "bond_order": 0.73, "charge": -0.83, "hydrogen_bonds_accepted": 1, "angle_from_the_leaving_atom": 124}, {"atoms": "Ge2–O3", "group": "OH", "length_ang": 1.805, "bond_order": 0.75, "charge": -0.83, "hydrogen_bonds_accepted": 1, "angle_from_the_leaving_atom": 125}, {"atoms": "Ge2–O4", "group": "OH₂", "length_ang": 1.938, "bond_order": 0.52, "charge": -0.73, "hydrogen_bonds_accepted": 0, "angle_from_the_leaving_atom": 103}, {"atoms": "Ge2–O6", "group": "OH₂", "length_ang": 2.417, "bond_order": 0.21, "charge": -0.75, "hydrogen_bonds_accepted": 0, "angle_from_the_leaving_atom": 82}], "other_changing_bonds": [{"atoms": "O4–H24", "length_ang": 1.163, "bond_order": 0.46}, {"atoms": "O9–H24", "length_ang": 1.262, "bond_order": 0.37}]}, {"point": "intermediate 1", "what": "an adduct", "molecules": "Ge₂H₉O₄⁺ + H₂PO₄⁻ + 3 H₂O", "free_energy_at_25_C_kJ_per_mol": {"ωB97M-V": 47.2, "PBE0-D3(BJ)": 48.0, "r²SCAN-D4": 43.9, "LC-ωPBE-D3(BJ)": 52.2, "ωB97M-V in C-PCM": 53.7}, "energy_without_thermal_terms_by_ωB97M-V_kJ_per_mol": -27.9, "centre": "Ge2", "centre's_charge": 1.3, "centre's_neighbours": [{"atoms": "Ge2–Ge5", "group": "GeH₃, which leaves", "length_ang": 2.436, "bond_order": 0.91, "charge": 0.33}, {"atoms": "Ge2–O1", "group": "OH", "length_ang": 1.813, "bond_order": 0.73, "charge": -0.83, "hydrogen_bonds_accepted": 1, "angle_from_the_leaving_atom": 124}, {"atoms": "Ge2–O3", "group": "OH", "length_ang": 1.805, "bond_order": 0.76, "charge": -0.83, "hydrogen_bonds_accepted": 1, "angle_from_the_leaving_atom": 126}, {"atoms": "Ge2–O4", "group": "OH₂", "length_ang": 2.019, "bond_order": 0.43, "charge": -0.7, "hydrogen_bonds_accepted": 0, "angle_from_the_leaving_atom": 98}, {"atoms": "Ge2–O6", "group": "OH₂", "length_ang": 2.21, "bond_order": 0.31, "charge": -0.72, "hydrogen_bonds_accepted": 0, "angle_from_the_leaving_atom": 88}]}, {"point": "saddle 2", "what": "Between the two ends of its descents, Ge2–O6 forms and H25 moves from O6 to O10.", "unstable_mode_per_cm": "449i", "that_mode_mostly_changes": ["O6–H25", "O10–H25"], "free_energy_at_25_C_kJ_per_mol": {"ωB97M-V": 100.0, "PBE0-D3(BJ)": 102.5, "r²SCAN-D4": 87.7, "LC-ωPBE-D3(BJ)": 104.8, "ωB97M-V in C-PCM": 106.4}, "energy_without_thermal_terms_by_ωB97M-V_kJ_per_mol": 38.0, "centre": "Ge2", "centre's_charge": 1.31, "centre's_neighbours": [{"atoms": "Ge2–Ge5", "group": "GeH₃, which leaves", "length_ang": 2.458, "bond_order": 0.89, "charge": 0.26}, {"atoms": "Ge2–O1", "group": "OH", "length_ang": 1.863, "bond_order": 0.66, "charge": -0.91, "hydrogen_bonds_accepted": 0, "angle_from_the_leaving_atom": 93}, {"atoms": "Ge2–O3", "group": "OH₂", "length_ang": 2.174, "bond_order": 0.3, "charge": -0.68, "hydrogen_bonds_accepted": 0, "angle_from_the_leaving_atom": 91}, {"atoms": "Ge2–O4", "group": "OH", "length_ang": 1.878, "bond_order": 0.61, "charge": -0.82, "hydrogen_bonds_accepted": 1, "angle_from_the_leaving_atom": 174}, {"atoms": "Ge2–O6", "group": "OH", "length_ang": 2.046, "bond_order": 0.42, "charge": -0.77, "hydrogen_bonds_accepted": 2, "angle_from_the_leaving_atom": 93}, {"atoms": "Ge2–O12", "group": "OH₂", "length_ang": 2.076, "bond_order": 0.37, "charge": -0.69, "hydrogen_bonds_accepted": 0, "angle_from_the_leaving_atom": 95}], "other_changing_bonds": [{"atoms": "O6–H25", "length_ang": 1.307, "bond_order": 0.33}, {"atoms": "O10–H25", "length_ang": 1.13, "bond_order": 0.51}], "other_imaginary_modes_counted_as_real_per_cm": ["13i"]}, {"point": "intermediate 2", "what": "an adduct", "molecules": "Ge₂H₁₀O₅ + H₃PO₄ + 2 H₂O", "free_energy_at_25_C_kJ_per_mol": {"ωB97M-V": 95.8, "PBE0-D3(BJ)": 99.9, "r²SCAN-D4": 85.7, "LC-ωPBE-D3(BJ)": 103.3, "ωB97M-V in C-PCM": 97.7}, "energy_without_thermal_terms_by_ωB97M-V_kJ_per_mol": 25.0, "centre": "Ge2", "centre's_charge": 1.33, "centre's_neighbours": [{"atoms": "Ge2–Ge5", "group": "GeH₃, which leaves", "length_ang": 2.464, "bond_order": 0.88, "charge": 0.21}, {"atoms": "Ge2–O1", "group": "OH", "length_ang": 1.866, "bond_order": 0.65, "charge": -0.91, "hydrogen_bonds_accepted": 0, "angle_from_the_leaving_atom": 101}, {"atoms": "Ge2–O3", "group": "OH₂", "length_ang": 2.099, "bond_order": 0.35, "charge": -0.68, "hydrogen_bonds_accepted": 0, "angle_from_the_leaving_atom": 166}, {"atoms": "Ge2–O4", "group": "OH₂", "length_ang": 2.356, "bond_order": 0.21, "charge": -0.71, "hydrogen_bonds_accepted": 0, "angle_from_the_leaving_atom": 91}, {"atoms": "Ge2–O6", "group": "OH", "length_ang": 1.927, "bond_order": 0.55, "charge": -0.8, "hydrogen_bonds_accepted": 2, "angle_from_the_leaving_atom": 94}, {"atoms": "Ge2–O12", "group": "OH", "length_ang": 1.862, "bond_order": 0.61, "charge": -0.82, "hydrogen_bonds_accepted": 1, "angle_from_the_leaving_atom": 105}]}, {"point": "saddle 3", "what": "Between the two ends of its descents, Ge2–O12 breaks.", "unstable_mode_per_cm": "59i", "that_mode_mostly_changes": ["Ge2–O12"], "free_energy_at_25_C_kJ_per_mol": {"ωB97M-V": 117.7, "PBE0-D3(BJ)": 123.3, "r²SCAN-D4": 109.5, "LC-ωPBE-D3(BJ)": 127.5, "ωB97M-V in C-PCM": 125.7}, "energy_without_thermal_terms_by_ωB97M-V_kJ_per_mol": 43.8, "centre": "Ge2", "centre's_charge": 1.3, "centre's_neighbours": [{"atoms": "Ge2–Ge5", "group": "GeH₃, which leaves", "length_ang": 2.454, "bond_order": 0.89, "charge": 0.28}, {"atoms": "Ge2–O1", "group": "OH", "length_ang": 1.875, "bond_order": 0.65, "charge": -0.92, "hydrogen_bonds_accepted": 0, "angle_from_the_leaving_atom": 92}, {"atoms": "Ge2–O3", "group": "OH₂", "length_ang": 2.085, "bond_order": 0.36, "charge": -0.66, "hydrogen_bonds_accepted": 0, "angle_from_the_leaving_atom": 102}, {"atoms": "Ge2–O4", "group": "OH", "length_ang": 1.828, "bond_order": 0.7, "charge": -0.82, "hydrogen_bonds_accepted": 1, "angle_from_the_leaving_atom": 162}, {"atoms": "Ge2–O6", "group": "OH", "length_ang": 1.993, "bond_order": 0.47, "charge": -0.8, "hydrogen_bonds_accepted": 2, "angle_from_the_leaving_atom": 95}, {"atoms": "Ge2–O12", "group": "OH₂", "length_ang": 2.539, "bond_order": 0.16, "charge": -0.74, "hydrogen_bonds_accepted": 0, "angle_from_the_leaving_atom": 84}]}, {"point": "intermediate 3", "what": "an adduct", "molecules": "Ge₂H₈O₄ + H₃PO₄ + 3 H₂O", "free_energy_at_25_C_kJ_per_mol": {"ωB97M-V": 53.8, "PBE0-D3(BJ)": 54.9, "r²SCAN-D4": 51.3, "LC-ωPBE-D3(BJ)": 55.7, "ωB97M-V in C-PCM": 54.1}, "energy_without_thermal_terms_by_ωB97M-V_kJ_per_mol": -14.6, "centre": "Ge2", "centre's_charge": 1.33, "centre's_neighbours": [{"atoms": "Ge2–Ge5", "group": "GeH₃, which leaves", "length_ang": 2.438, "bond_order": 0.9, "charge": 0.27}, {"atoms": "Ge2–O1", "group": "OH", "length_ang": 1.827, "bond_order": 0.69, "charge": -0.81, "hydrogen_bonds_accepted": 1, "angle_from_the_leaving_atom": 125}, {"atoms": "Ge2–O3", "group": "OH", "length_ang": 1.894, "bond_order": 0.58, "charge": -0.83, "hydrogen_bonds_accepted": 1, "angle_from_the_leaving_atom": 101}, {"atoms": "Ge2–O4", "group": "OH", "length_ang": 1.816, "bond_order": 0.73, "charge": -0.84, "hydrogen_bonds_accepted": 1, "angle_from_the_leaving_atom": 120}, {"atoms": "Ge2–O14", "group": "OH₂", "length_ang": 2.28, "bond_order": 0.26, "charge": -0.74, "hydrogen_bonds_accepted": 0, "angle_from_the_leaving_atom": 91}]}, {"point": "saddle 4", "what": "Between the two ends of its descents, Ge2–Ge5 breaks and H24 moves from O12 to O9.", "unstable_mode_per_cm": "71i", "that_mode_mostly_changes": ["Ge2–Ge5"], "free_energy_at_25_C_kJ_per_mol": {"ωB97M-V": 161.1, "PBE0-D3(BJ)": 153.9, "r²SCAN-D4": 149.8, "LC-ωPBE-D3(BJ)": 172.1, "ωB97M-V in C-PCM": 162.2}, "energy_without_thermal_terms_by_ωB97M-V_kJ_per_mol": 103.7, "note": "By ωB97M-V, with the thermal terms, it lies under a neighbouring minimum, and so is no barrier from that side.", "centre": "Ge2", "centre's_charge": 1.76, "centre's_neighbours": [{"atoms": "Ge2–Ge5", "group": "GeH₃, which leaves", "length_ang": 3.524, "bond_order": 0.09, "charge": -0.39}, {"atoms": "Ge2–O1", "group": "OH", "length_ang": 1.794, "bond_order": 0.72, "charge": -0.81, "hydrogen_bonds_accepted": 1, "angle_from_the_leaving_atom": 74}, {"atoms": "Ge2–O3", "group": "OH", "length_ang": 1.772, "bond_order": 0.79, "charge": -0.85, "hydrogen_bonds_accepted": 0, "angle_from_the_leaving_atom": 83}, {"atoms": "Ge2–O4", "group": "OH", "length_ang": 1.788, "bond_order": 0.73, "charge": -0.82, "hydrogen_bonds_accepted": 1, "angle_from_the_leaving_atom": 70}, {"atoms": "Ge2–O12", "group": "OH", "length_ang": 1.776, "bond_order": 0.76, "charge": -0.82, "hydrogen_bonds_accepted": 1, "angle_from_the_leaving_atom": 170}]}, {"point": "intermediate 4", "what": "an intermediate with the bond broken and a new group on the centre", "molecules": "GeH₄O₄ + H₃PO₄ + GeH₃⁻ + H₃O⁺ + 2 H₂O", "free_energy_at_25_C_kJ_per_mol": {"ωB97M-V": 162.2, "PBE0-D3(BJ)": 150.3, "r²SCAN-D4": 144.2, "LC-ωPBE-D3(BJ)": 169.6, "ωB97M-V in C-PCM": 170.0}, "energy_without_thermal_terms_by_ωB97M-V_kJ_per_mol": 99.4, "centre": "Ge2", "centre's_charge": 1.8, "centre's_neighbours": [{"atoms": "Ge2–Ge5", "group": "GeH₃, which leaves", "length_ang": 4.857, "bond_order": 0, "charge": -0.3}, {"atoms": "Ge2–O1", "group": "OH", "length_ang": 1.764, "bond_order": 0.81, "charge": -0.88, "hydrogen_bonds_accepted": 0, "angle_from_the_leaving_atom": 73}, {"atoms": "Ge2–O3", "group": "OH", "length_ang": 1.779, "bond_order": 0.75, "charge": -0.84, "hydrogen_bonds_accepted": 1, "angle_from_the_leaving_atom": 111}, {"atoms": "Ge2–O4", "group": "OH", "length_ang": 1.794, "bond_order": 0.71, "charge": -0.81, "hydrogen_bonds_accepted": 1, "angle_from_the_leaving_atom": 40}, {"atoms": "Ge2–O14", "group": "OH", "length_ang": 1.764, "bond_order": 0.81, "charge": -0.86, "hydrogen_bonds_accepted": 0, "angle_from_the_leaving_atom": 141}]}, {"point": "saddle 5", "what": "Between the two ends of its descents, H25 moves from O10 to Ge5 and H29 moves from O13 to O11.", "unstable_mode_per_cm": "616i", "that_mode_mostly_changes": ["Ge5–H25", "O10–H25"], "free_energy_at_25_C_kJ_per_mol": {"ωB97M-V": 156.7, "PBE0-D3(BJ)": 143.1, "r²SCAN-D4": 134.7, "LC-ωPBE-D3(BJ)": 160.5, "ωB97M-V in C-PCM": 163.9}, "energy_without_thermal_terms_by_ωB97M-V_kJ_per_mol": 103.0, "note": "By ωB97M-V, with the thermal terms, it lies under a neighbouring minimum, and so is no barrier from that side.", "centre": "Ge2", "centre's_charge": 1.8, "centre's_neighbours": [{"atoms": "Ge2–Ge5", "group": "GeH₃, which leaves", "length_ang": 4.885, "bond_order": 0, "charge": -0.2}, {"atoms": "Ge2–O1", "group": "OH", "length_ang": 1.764, "bond_order": 0.81, "charge": -0.88, "hydrogen_bonds_accepted": 0, "angle_from_the_leaving_atom": 73}, {"atoms": "Ge2–O3", "group": "OH", "length_ang": 1.778, "bond_order": 0.76, "charge": -0.84, "hydrogen_bonds_accepted": 1, "angle_from_the_leaving_atom": 109}, {"atoms": "Ge2–O4", "group": "OH", "length_ang": 1.795, "bond_order": 0.71, "charge": -0.82, "hydrogen_bonds_accepted": 1, "angle_from_the_leaving_atom": 41}, {"atoms": "Ge2–O14", "group": "OH", "length_ang": 1.764, "bond_order": 0.81, "charge": -0.86, "hydrogen_bonds_accepted": 0, "angle_from_the_leaving_atom": 142}], "other_changing_bonds": [{"atoms": "Ge5–H25", "length_ang": 1.962, "bond_order": 0.41}, {"atoms": "O10–H25", "length_ang": 1.145, "bond_order": 0.49}, {"atoms": "O11–H29", "length_ang": 1.451, "bond_order": 0.23}, {"atoms": "O13–H29", "length_ang": 1.053, "bond_order": 0.6}]}, {"point": "the products' complex", "molecules": "GeH₄O₄ + H₃PO₄ + GeH₄ + 3 H₂O", "free_energy_at_25_C_kJ_per_mol": {"ωB97M-V": 26.6, "PBE0-D3(BJ)": 32.6, "r²SCAN-D4": 23.6, "LC-ωPBE-D3(BJ)": 25.6, "ωB97M-V in C-PCM": 32.4}, "energy_without_thermal_terms_by_ωB97M-V_kJ_per_mol": -31.8, "centre": "Ge2", "centre's_charge": 1.8, "centre's_neighbours": [{"atoms": "Ge2–Ge5", "group": "GeH₄, which leaves", "length_ang": 4.746, "bond_order": 0, "charge": 0.39}, {"atoms": "Ge2–O1", "group": "OH", "length_ang": 1.76, "bond_order": 0.82, "charge": -0.87, "hydrogen_bonds_accepted": 0}, {"atoms": "Ge2–O3", "group": "OH", "length_ang": 1.777, "bond_order": 0.76, "charge": -0.85, "hydrogen_bonds_accepted": 1}, {"atoms": "Ge2–O4", "group": "OH", "length_ang": 1.796, "bond_order": 0.7, "charge": -0.82, "hydrogen_bonds_accepted": 1}, {"atoms": "Ge2–O14", "group": "OH", "length_ang": 1.765, "bond_order": 0.81, "charge": -0.86, "hydrogen_bonds_accepted": 0}]}], "barrier": {"at_25_C_kJ_per_mol": {"ωB97M-V": 162.2, "PBE0-D3(BJ)": 153.9, "r²SCAN-D4": 149.8, "LC-ωPBE-D3(BJ)": 172.1, "ωB97M-V in C-PCM": 170.0}, "range_over_the_methods_kJ_per_mol": 22.3, "that_range_as_percent_of_ωB97M-V's_barrier": 14, "by_ωB97M-V_it_runs": "from the separate reactants to intermediate 4", "its_parts_by_ωB97M-V_kJ_per_mol": {"energy_in_a_vacuum": 57.1, "the_continuum": 42.3, "zero_point_energy": 1.1, "thermal_enthalpy": -5.3, "minus_T_times_entropy": 66.9}, "the_same_rise_by_the_structures'_B3LYP-D4_kJ_per_mol": 165.6}, "rates": [{"celsius": 25, "barrier_by_ωB97M-V_kJ_per_mol": 162.2, "log10_of_the_rate_per_second_with_1_mol_per_L_of_etchant": {"ωB97M-V": -15.6, "PBE0-D3(BJ)": -14.2, "r²SCAN-D4": -13.4, "LC-ωPBE-D3(BJ)": -17.4, "ωB97M-V in C-PCM": -17.0}, "log10_of_the_dilute_rate_constant_from_the_separate_reactants_by_ωB97M-V_L_per_mol_s": -15.6}, {"celsius": 80, "barrier_by_ωB97M-V_kJ_per_mol": 174.6, "log10_of_the_rate_per_second_with_1_mol_per_L_of_etchant": {"ωB97M-V": -13.0, "PBE0-D3(BJ)": -11.6, "r²SCAN-D4": -11.0, "LC-ωPBE-D3(BJ)": -14.3, "ωB97M-V in C-PCM": -14.1}}, {"celsius": 160, "barrier_by_ωB97M-V_kJ_per_mol": 192.8, "log10_of_the_rate_per_second_with_1_mol_per_L_of_etchant": {"ωB97M-V": -10.3, "PBE0-D3(BJ)": -9.0, "r²SCAN-D4": -8.5, "LC-ωPBE-D3(BJ)": -11.2, "ωB97M-V in C-PCM": -11.2}}], "another_path": {"mechanism": "associative: the centre takes a new group, and the bond breaks afterwards", "points": ["the reactants' complex", "saddle 1", "intermediate 1", {"point": "saddle 6", "what": "Between the two ends of its descents, Ge2–Ge5 breaks, H26 moves from O3 to O11 and H29 moves from O1 to O13.", "unstable_mode_per_cm": "56i", "that_mode_mostly_changes": ["Ge2–Ge5"], "free_energy_at_25_C_kJ_per_mol": {"ωB97M-V": 170.4, "PBE0-D3(BJ)": 161.2, "r²SCAN-D4": 157.6, "LC-ωPBE-D3(BJ)": 181.1, "ωB97M-V in C-PCM": 164.6}, "energy_without_thermal_terms_by_ωB97M-V_kJ_per_mol": 106.3, "centre": "Ge2", "centre's_charge": 1.77, "centre's_neighbours": [{"atoms": "Ge2–Ge5", "group": "GeH₃, which leaves", "length_ang": 3.483, "bond_order": 0.1, "charge": -0.39}, {"atoms": "Ge2–O1", "group": "OH", "length_ang": 1.789, "bond_order": 0.73, "charge": -0.81, "hydrogen_bonds_accepted": 1, "angle_from_the_leaving_atom": 75}, {"atoms": "Ge2–O3", "group": "OH", "length_ang": 1.793, "bond_order": 0.72, "charge": -0.81, "hydrogen_bonds_accepted": 1, "angle_from_the_leaving_atom": 72}, {"atoms": "Ge2–O4", "group": "OH", "length_ang": 1.774, "bond_order": 0.79, "charge": -0.85, "hydrogen_bonds_accepted": 0, "angle_from_the_leaving_atom": 80}, {"atoms": "Ge2–O12", "group": "OH", "length_ang": 1.775, "bond_order": 0.77, "charge": -0.82, "hydrogen_bonds_accepted": 1, "angle_from_the_leaving_atom": 174}]}, "intermediate 4", "saddle 5", "the products' complex"], "barrier_at_25_C_kJ_per_mol": {"ωB97M-V": 170.4, "PBE0-D3(BJ)": 161.2, "r²SCAN-D4": 157.6, "LC-ωPBE-D3(BJ)": 181.1, "ωB97M-V in C-PCM": 170.0}}, "other_minima": [{"point": "intermediate 5", "what": "an adduct", "molecules": "Ge₂H₉PO₇ + 4 H₂O", "free_energy_at_25_C_kJ_per_mol": {"ωB97M-V": 30.2, "PBE0-D3(BJ)": 32.1, "r²SCAN-D4": 27.1, "LC-ωPBE-D3(BJ)": 33.5, "ωB97M-V in C-PCM": 37.5}, "energy_without_thermal_terms_by_ωB97M-V_kJ_per_mol": -47.1, "centre": "Ge2", "centre's_charge": 1.31, "centre's_neighbours": [{"atoms": "Ge2–Ge5", "group": "GeH₃, which leaves", "length_ang": 2.438, "bond_order": 0.9, "charge": 0.32}, {"atoms": "Ge2–O1", "group": "OH", "length_ang": 1.79, "bond_order": 0.79, "charge": -0.86, "hydrogen_bonds_accepted": 0, "angle_from_the_leaving_atom": 129}, {"atoms": "Ge2–O3", "group": "OH₂", "length_ang": 2.022, "bond_order": 0.43, "charge": -0.7, "hydrogen_bonds_accepted": 0, "angle_from_the_leaving_atom": 98}, {"atoms": "Ge2–O4", "group": "OH₂", "length_ang": 2.178, "bond_order": 0.31, "charge": -0.71, "hydrogen_bonds_accepted": 0, "angle_from_the_leaving_atom": 92}, {"atoms": "Ge2–O7", "group": "O(P)", "length_ang": 1.813, "bond_order": 0.67, "charge": -0.95, "hydrogen_bonds_accepted": 0, "angle_from_the_leaving_atom": 123}]}], "net_reaction": {"about": "That bond's reaction with the neutral reagent, between separate molecules in the continuum with no explicit water, each at 1 mol/L but for water, which is pure. Against eight measured equilibria, ωB97M-V's net reactions are 28 kJ/mol (109%) too favourable for the four in which HF replaces a borate's OH, and 6 (47%) off on average for the rest.", "smiles": "O + [OH][Ge]([OH])([OH])[GeH3] >> [GeH4] + [OH][Ge]([OH])([OH])[OH]", "free_energy_at_25_C_kJ_per_mol": {"ωB97M-V": -9.5, "PBE0-D3(BJ)": 0.4, "r²SCAN-D4": -10.1, "LC-ωPBE-D3(BJ)": -8.6, "CCSD(T)": -6.6, "ωB97M-V in C-PCM": -18.8}, "energy_without_thermal_terms_by_ωB97M-V_kJ_per_mol": 5.3}, "other_saddles_or_held_points": {"about": "These are the structures' own B3LYP-D4 energies, with no thermal terms, above the reactants' complex. None is on the paths above.", "list": [{"between": ["the reactants' complex", "an adduct"], "is_a_saddle": true, "energy_kJ_per_mol": 88.5, "changing_bonds_ang": ["Ge–O 2.09", "O–H 1.22", "O–H 1.05", "O–H 1.47", "O–H 1.20"]}, {"between": ["the reactants' complex", "intermediate 5"], "is_a_saddle": false, "energy_kJ_per_mol": 121.1, "changing_bonds_ang": ["Ge–O 3.46"]}, {"between": ["the reactants' complex", "a side reaction's product"], "is_a_saddle": true, "energy_kJ_per_mol": 142.1, "changing_bonds_ang": ["Ge–O 2.15", "Ge–O 2.61"]}, {"between": ["the reactants' complex", "intermediate 4"], "is_a_saddle": true, "energy_kJ_per_mol": 177.1, "changing_bonds_ang": ["Ge–Ge 3.54"]}, {"between": ["intermediate 4", "a side reaction's product"], "is_a_saddle": true, "energy_kJ_per_mol": 180.2, "changing_bonds_ang": ["Ge–Ge 3.50"]}]}, "starts_in_the_search": 8113, "series": ["Ge–GeH₃, with OH or GeH₃ on the centre, in which what changes is the number of GeH₃ groups on the centre", "Ge–GeH₃, with H or OH on the centre, in which what changes is the number of OH groups on the centre", "Ge–GeH₃, with OH or F on the centre, in which what changes is the number of F groups on the centre", "M(OH)₃–M′H₃, in which what changes is the elements M and M′", "Ge(OH)₃–GeH₃ with each etchant"], "structures_ang": {"the separate cluster": ["O -0.567 -2.142 0.263", "Ge 0.351 -0.594 0.139", "O 1.337 -0.820 1.627", "O 1.568 -0.811 -1.187", "Ge -0.968 1.454 -0.036", "H -1.269 -2.207 -0.403", "H 1.903 -0.053 1.808", "H 1.298 -0.361 -2.004", "H -2.002 1.441 1.099", "H -1.651 1.455 -1.410", "H -0.002 2.638 0.104"], "the reactants' complex": ["O 1.017 -0.819 1.517", "Ge 0.092 0.706 1.717", "O -1.505 0.093 2.336", "O -0.281 1.390 0.079", "Ge 1.293 2.317 3.089", "O -2.286 0.242 -1.370", "O 1.300 -1.136 -2.083", "P 0.968 0.123 -2.976", "O 1.167 1.388 -2.061", "O -0.559 -0.040 -3.318", "O 1.770 0.235 -4.213", "O -0.193 -2.586 -0.129", "O 3.078 -0.862 -0.245", "O -2.687 -1.589 0.536", "H 0.538 -1.502 0.967", "H -2.096 0.811 2.616", "H -1.089 1.006 -0.346", "H 2.537 2.747 2.300", "H 1.671 1.616 4.399", "H 0.349 3.501 3.337", "H -2.370 -1.024 1.285", "H -3.079 0.750 -1.602", "H 0.100 -2.137 -0.945", "H 0.661 1.390 -1.177", "H -1.218 0.012 -2.555", "H -1.137 -2.343 -0.007", "H 2.064 -1.014 -1.410", "H 2.433 -0.756 0.501", "H 3.545 -0.014 -0.308", "H -2.580 -0.487 -0.764", "H -3.503 -2.020 0.830"], "saddle 1": ["O 1.085 -0.289 0.825", "Ge 0.050 -1.471 -0.079", "O -1.499 -0.655 -0.518", "O -0.782 -2.113 1.549", "Ge 0.899 -3.504 -1.114", "O 0.950 -0.476 -2.091", "O -0.308 1.601 2.045", "P -1.690 1.019 2.618", "O -1.407 -0.394 3.141", "O -2.643 0.891 1.344", "O -2.277 1.985 3.577", "O -0.438 3.240 -0.270", "O 3.148 0.612 -0.793", "O -0.978 1.427 -2.209", "H 1.842 0.065 0.303", "H -1.393 0.038 -1.216", "H -0.263 -2.800 1.999", "H 0.678 -4.657 -0.126", "H 0.107 -3.700 -2.411", "H 2.388 -3.261 -1.385", "H 0.371 0.287 -2.320", "H 1.815 -0.080 -1.849", "H 0.272 0.905 1.602", "H -1.077 -1.302 2.329", "H -2.273 0.281 0.639", "H -1.104 3.934 -0.151", "H -0.443 2.736 0.573", "H 3.337 1.563 -0.835", "H 4.013 0.179 -0.716", "H -0.833 2.158 -1.552", "H -1.546 1.781 -2.909"], "intermediate 1": ["O 1.099 -0.312 0.848", "Ge 0.094 -1.423 -0.174", "O -1.502 -0.662 -0.534", "O -0.772 -2.148 1.499", "Ge 0.897 -3.533 -1.090", "O 0.908 -0.439 -1.978", "O -0.312 1.610 2.028", "P -1.697 1.027 2.616", "O -1.419 -0.366 3.152", "O -2.650 0.899 1.334", "O -2.284 2.038 3.536", "O -0.474 3.266 -0.242", "O 3.147 0.602 -0.826", "O -0.949 1.459 -2.191", "H 1.864 0.067 0.361", "H -1.439 0.044 -1.220", "H -0.228 -2.810 1.957", "H 0.683 -4.626 -0.035", "H 0.082 -3.795 -2.362", "H 2.383 -3.322 -1.404", "H 0.338 0.337 -2.223", "H 1.797 -0.062 -1.769", "H 0.263 0.902 1.606", "H -1.041 -1.422 2.208", "H -2.281 0.273 0.648", "H -1.179 3.919 -0.112", "H -0.458 2.741 0.589", "H 3.342 1.549 -0.915", "H 4.010 0.158 -0.822", "H -0.819 2.191 -1.530", "H -1.401 1.839 -2.958"], "saddle 2": ["O 1.074 2.521 -0.631", "Ge -0.048 1.193 0.040", "O 1.122 1.027 1.865", "O 1.113 -0.131 -0.615", "Ge -1.548 2.817 1.113", "O -1.122 -0.414 0.710", "O 2.233 -1.925 0.833", "P 1.248 -2.668 1.819", "O 0.426 -3.717 0.961", "O 0.242 -1.592 2.343", "O 1.991 -3.367 2.892", "O -1.151 1.052 -1.713", "O 0.300 1.304 -3.880", "O -1.075 -2.592 -0.884", "H 1.798 2.131 -1.145", "H 1.009 0.138 2.271", "H 0.663 -0.677 -1.279", "H -0.742 3.718 2.067", "H -2.644 2.086 1.916", "H -2.218 3.694 0.037", "H -0.156 -3.331 0.230", "H -1.969 -0.152 1.105", "H 0.197 2.180 -4.285", "H -1.945 -3.007 -0.979", "H -0.443 -1.094 1.594", "H 2.076 1.130 1.707", "H -1.636 0.211 -1.788", "H 1.240 1.253 -3.639", "H 1.798 -1.186 0.266", "H -0.600 1.149 -2.554", "H -1.233 -1.751 -0.381"], "intermediate 2": ["O 1.306 -2.880 -0.166", "Ge 1.030 -1.044 -0.361", "O -0.946 -1.742 -0.477", "O 0.692 -1.581 -2.631", "Ge 3.320 -0.268 -0.838", "O 0.202 0.613 -0.892", "O -0.437 3.454 3.002", "P -0.697 2.512 1.892", "O 0.479 2.501 0.845", "O -0.889 1.012 2.343", "O -2.025 2.907 1.139", "O 0.744 -0.658 1.438", "O -2.766 -0.663 1.137", "O -2.447 1.302 -0.872", "H 2.259 -3.056 -0.217", "H -1.604 -1.329 0.158", "H 1.037 -0.911 -3.244", "H 3.760 0.749 0.236", "H 4.319 -1.446 -0.843", "H 3.371 0.424 -2.216", "H 0.411 1.768 0.132", "H 0.583 0.924 -1.728", "H 1.176 -2.396 -2.843", "H -2.241 2.318 0.336", "H -1.511 0.989 -0.970", "H -1.301 -1.601 -1.370", "H -0.188 0.323 1.983", "H -2.281 -0.058 1.738", "H -3.265 -1.272 1.702", "H 0.793 -1.463 1.977", "H -2.883 0.572 -0.393"], "saddle 3": ["O 0.820 2.907 -0.737", "Ge -0.235 1.468 -0.162", "O 0.662 1.647 1.711", "O 0.997 0.322 -0.876", "Ge -2.207 2.908 0.088", "O -1.083 -0.132 0.670", "O 2.535 -2.696 0.965", "P 0.997 -2.993 0.845", "O 0.664 -2.615 -0.661", "O 0.229 -1.972 1.749", "O 0.718 -4.404 1.201", "O -1.337 0.817 -2.356", "O 3.208 -0.221 0.554", "O -1.732 -1.811 -1.287", "H 1.701 2.623 -1.029", "H 0.800 0.794 2.161", "H 0.721 -0.611 -0.877", "H -1.944 3.908 1.229", "H -3.439 2.048 0.422", "H -2.440 3.669 -1.229", "H -0.308 -2.505 -0.909", "H -1.819 0.112 1.252", "H 2.440 0.093 0.004", "H -2.549 -2.326 -1.200", "H -0.295 -1.183 1.295", "H 1.528 2.094 1.686", "H -2.169 1.266 -2.575", "H 3.986 -0.148 -0.019", "H 2.822 -1.731 0.804", "H -1.584 -0.122 -2.227", "H -1.688 -1.207 -0.495"], "intermediate 3": ["O 1.011 -1.115 -0.636", "Ge -0.739 -0.621 -0.812", "O -0.258 0.332 -2.376", "O -1.733 -1.912 -1.615", "Ge -1.828 1.138 0.478", "O -3.578 -2.717 0.306", "O 3.492 1.099 -2.484", "P 2.751 1.899 -1.317", "O 2.552 0.868 -0.140", "O 1.370 2.222 -1.955", "O 3.477 3.097 -0.848", "O 0.057 -0.912 3.131", "O 1.372 1.382 2.379", "O -0.945 -2.076 0.931", "H 1.114 -1.789 0.055", "H -1.032 0.729 -2.808", "H -1.853 -1.711 -2.557", "H -3.102 1.494 -0.306", "H -0.876 2.342 0.513", "H -2.173 0.654 1.891", "H -4.248 -2.038 0.476", "H -3.148 -2.445 -0.535", "H 4.387 0.791 -2.258", "H 1.979 0.046 -0.355", "H 0.710 1.435 -2.145", "H 0.719 -1.470 3.567", "H 0.546 -0.096 2.856", "H 0.707 2.075 2.247", "H 1.797 1.280 1.501", "H -1.893 -2.315 1.032", "H -0.634 -1.665 1.785"], "saddle 4": ["O -1.383 -0.315 -1.811", "Ge -1.715 -0.505 -0.058", "O -3.422 -0.811 0.303", "O -0.569 -1.574 0.804", "Ge -1.854 -3.749 -1.429", "O 3.754 0.479 3.949", "O 2.298 1.042 -0.722", "P 2.207 0.687 0.727", "O 1.096 1.485 1.501", "O 3.548 1.017 1.440", "O 1.953 -0.844 0.981", "O -1.343 1.085 0.641", "O 0.372 1.540 -2.265", "O -1.214 3.244 -1.058", "H -1.426 -1.166 -2.292", "H -3.668 -1.726 0.075", "H -0.730 -2.476 0.423", "H -0.919 -4.984 -1.792", "H -1.745 -3.055 -2.873", "H -3.236 -4.480 -1.719", "H 2.971 0.793 4.432", "H 3.775 -0.479 4.110", "H -1.455 1.848 0.021", "H 0.145 1.329 1.190", "H 3.613 0.788 2.434", "H 0.998 -1.155 0.887", "H 1.167 1.345 -1.622", "H -0.158 2.299 -1.864", "H -0.255 0.747 -2.195", "H -0.840 4.034 -0.634", "H -1.965 3.559 -1.587"], "intermediate 4": ["O 2.489 1.502 1.131", "Ge 2.134 -0.207 0.879", "O 0.821 -0.829 1.906", "O 1.643 -0.513 -0.820", "Ge 0.332 2.178 -2.949", "O -0.291 -3.297 1.536", "O -0.859 -1.142 -1.091", "P -1.928 -0.147 -0.525", "O -1.280 0.618 0.691", "O -2.290 0.895 -1.629", "O -3.136 -0.901 -0.077", "O 0.143 2.779 0.466", "O -2.755 -2.912 1.395", "O 3.507 -1.206 1.354", "H 1.695 2.055 0.924", "H -0.008 -0.343 1.703", "H 1.790 0.249 -1.424", "H 0.763 2.798 -4.345", "H 0.765 3.457 -2.080", "H 1.710 1.399 -2.694", "H 0.026 -3.668 0.696", "H 0.190 -2.437 1.645", "H -0.186 3.527 0.991", "H -0.765 1.479 0.525", "H -1.473 1.306 -2.143", "H 0.264 3.119 -0.446", "H 0.117 -0.883 -1.007", "H -3.087 -2.724 2.291", "H -2.935 -2.074 0.800", "H -1.704 -3.065 1.457", "H 4.309 -1.017 0.839"], "saddle 5": ["O 2.497 1.498 1.143", "Ge 2.145 -0.213 0.896", "O 0.820 -0.834 1.905", "O 1.675 -0.529 -0.807", "Ge 0.284 2.181 -2.934", "O -0.299 -3.306 1.550", "O -0.848 -1.146 -1.084", "P -1.916 -0.129 -0.539", "O -1.270 0.603 0.708", "O -2.232 0.924 -1.623", "O -3.126 -0.894 -0.098", "O 0.153 2.787 0.497", "O -2.767 -2.899 1.357", "O 3.515 -1.207 1.393", "H 1.702 2.050 0.934", "H -0.010 -0.355 1.681", "H 1.852 0.219 -1.415", "H 0.511 2.756 -4.385", "H 0.779 3.459 -2.120", "H 1.640 1.358 -2.809", "H 0.030 -3.695 0.724", "H 0.187 -2.449 1.652", "H -0.162 3.527 1.041", "H -0.767 1.467 0.553", "H -1.331 1.374 -2.168", "H 0.252 3.142 -0.410", "H 0.124 -0.886 -1.008", "H -3.114 -2.713 2.248", "H -2.933 -2.050 0.757", "H -1.725 -3.059 1.439", "H 4.335 -0.984 0.922"], "saddle 6": ["O -1.121 -0.657 -1.547", "Ge -1.631 -1.046 0.122", "O -0.376 -1.866 1.106", "O -3.228 -1.811 0.233", "Ge -0.938 -4.123 -1.357", "O 0.832 3.681 1.393", "O 2.423 0.930 -0.384", "P 2.401 0.487 1.039", "O 1.406 1.269 1.945", "O 3.875 0.661 1.591", "O 2.080 -1.021 1.282", "O -1.824 0.590 0.782", "O 0.426 1.403 -1.859", "O -1.072 2.902 -0.397", "H -0.916 -1.466 -2.058", "H -0.329 -2.780 0.729", "H -3.157 -2.753 -0.012", "H -0.701 -3.313 -2.724", "H -2.046 -5.096 -1.951", "H 0.294 -5.108 -1.560", "H 1.556 4.147 0.946", "H 0.127 3.564 0.710", "H -2.116 0.606 1.708", "H 1.223 2.261 1.714", "H 4.009 0.416 2.523", "H 1.112 -1.310 1.195", "H 1.248 1.222 -1.259", "H -0.141 2.098 -1.373", "H -0.137 0.561 -1.819", "H -1.486 2.129 0.064", "H -1.794 3.422 -0.784"], "intermediate 5": ["O -0.243 -1.920 -2.413", "Ge -0.425 -1.341 -0.729", "O 1.562 -0.968 -0.769", "O -2.573 -1.557 -1.020", "Ge -0.487 -2.640 1.333", "O 2.901 2.623 0.953", "O -0.818 0.427 -0.794", "P -0.643 1.611 0.256", "O -0.207 0.907 1.625", "O 0.461 2.515 -0.246", "O -1.989 2.231 0.496", "O -3.875 0.302 0.309", "O 2.345 0.076 1.543", "O 2.005 1.242 -2.099", "H -1.110 -2.117 -2.802", "H 1.770 -0.180 -1.374", "H -2.949 -2.423 -0.792", "H 0.887 -2.536 2.002", "H -1.605 -2.032 2.185", "H -0.817 -4.080 0.917", "H 2.015 2.661 0.508", "H 2.750 0.972 1.384", "H -3.103 -0.864 -0.507", "H 1.424 1.787 -1.507", "H 3.545 2.777 0.246", "H 1.922 -0.693 0.123", "H -4.632 0.647 -0.187", "H 2.811 -0.332 2.288", "H 0.734 0.579 1.662", "H -3.235 1.063 0.381", "H 1.581 1.265 -2.970"]}, "run_times": ["search by a learned potential (OrbMol-v2) plus a model of solvation (31 atoms): 777 s on 32 vCPUs (Intel Xeon).", "convergence of saddles, with the descents to their ends, by B3LYP-D4 in C-PCM water, in PySCF, 15 runs (31 atoms): 222 to 2,189 s each on 16 vCPUs (AMD EPYC, Intel Xeon).", "relaxation of the lowest candidates by B3LYP-D4 in C-PCM water, in PySCF, 7 runs (31 atoms): 392 to 949 s each on 16 vCPUs (AMD EPYC, Intel Xeon).", "vibrations by B3LYP-D4 in C-PCM water, in PySCF, 13 runs (31 atoms): 1,093 to 2,111 s each on 32 vCPUs (AMD EPYC, Intel Xeon).", "def2-TZVPD single points in PySCF, in four functionals in SMD water, and in ωB97M-V also in C-PCM and a vacuum, 14 runs (31 atoms): 1,020 to 1,652 s each on 8 vCPUs (AMD EPYC, Intel Xeon).", "search by a learned potential (OrbMol-v2) plus a model of solvation, 3 runs (11 to 20 atoms): 94 to 636 s each on 16 vCPUs (AMD EPYC, Intel Xeon).", "relaxation of the lowest candidates by B3LYP-D4 in C-PCM water, in PySCF, 4 runs (3 to 11 atoms): 17 to 139 s each on 4 vCPUs (AMD EPYC, Intel Xeon).", "vibrations by B3LYP-D4 in C-PCM water, in PySCF, 4 runs (3 to 11 atoms): 7 to 210 s each on 4 vCPUs (AMD EPYC).", "relaxation of the lowest candidates by B3LYP-D4 in C-PCM water, in PySCF, 2 runs (20 atoms): 146 to 182 s each on 8 vCPUs (AMD EPYC).", "vibrations by B3LYP-D4 in C-PCM water, in PySCF, 2 runs (20 atoms): 343 to 352 s each on 16 vCPUs (AMD EPYC, Intel Xeon).", "def2-TZVPD single points in PySCF, in four functionals in SMD water, and in ωB97M-V also in C-PCM and a vacuum, 6 runs (3 to 20 atoms): 18 to 464 s each on 4 vCPUs (AMD EPYC, Intel Xeon).", "search by a learned potential (OrbMol-v2) plus a model of solvation, 3 runs (3 to 9 atoms): 10 to 198 s each on 4 vCPUs (AMD EPYC, Intel Xeon)."]}